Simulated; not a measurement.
{"step": "SiF* + H* → HF* + Si*", "face": "Rh(100)", "about": "Part of a network of reactions for the thermal atomic layer deposition of Rh on itself. The slab was cut from the crystal at rev-vdW-DF2's lattice (a = 3.811 Å), and is 7.6 Å thick, with its lowest 60% of atoms held. In rev-vdW-DF2 its surface energy is 14% above that of the lowest face that was tried, (111). In rev-vdW-DF2's tests of this slab with Cl, CO and an adatom, a finer k-mesh than the energies' moved an energy of adsorption by up to 0.01 eV (0.6%), a wider cell (where the site was the same) by 0.007 eV (0.4%), and more held layers by 0.02 eV (1.1%), where the percentages are of those energies' mean size.", "method": "Plane-wave PAW DFT in our DFT code. rev-vdW-DF2 made the structures and vibrations, from starts that learned potentials proposed, and r²SCAN+rVV10, optB88-vdW and RPBE are single points on those structures. optB88-vdW is close kin to rev-vdW-DF2, so their agreement shows little, and RPBE has no dispersion, so it binds large fragments too weakly. A star marks what is adsorbed. Each fragment is alone in its cell on a clean face, where a film that grows is crowded and rough. Energies are electronic, with no zero-point energy unless they say so. The slab is Rh80, with its lowest 48 atoms held, in a cell of 1.16 nm² by 25 Å, with a dipole correction. Its k-mesh is 2×2 shifted for structures and 3×3 for energies, which are extrapolated from a Gaussian smearing of 0.2 eV. Each energy had a search for lower electronic states. rev-vdW-DF2's also tested for a magnet, and the other methods have spin only where it found one. Wavenumbers are with the slab held still, so by the reduced mass the stretch of a bond to one of its atoms is too low, by up to about half where that atom is much the lighter. Reactants and products are each at their lowest found, and apart, from runs that aren't among those timed here. Atoms count as bonded within 1.22 times the sum of their covalent radii plus 0.1 Å, and hollows of different stacking aren't told apart.", "search": "The learned potential PET-MAD began 18 scans and 40 guesses with the bonds half made, and refined the lowest, which it also tried at 24 other places. Another learned potential climbed from 32 copies of the lowest tops. DFT tried 2 of the lowest paths, and a lower one may exist. Moves between sites and conformers are taken to be faster than the step. One calculator jumped between all these structures, which is the likely cause of any warning on its trajectory's energy.", "known_errors": ["Against 15 barriers of small molecules on Ru, Rh, Ir and NiAl, derived from measurements (three are those of functionals that match molecular beams, one of them RPBE), the mean absolute error was 0.41 eV (46% of the mean size) in rev-vdW-DF2, 0.50 (55%) in r²SCAN+rVV10, 0.35 (39%) in optB88-vdW and 0.16 (18%) in RPBE. On average rev-vdW-DF2 put the 7 from the gas 0.56 eV (77%) too low, the 5 splittings on the surface 0.29 eV (31%) too low and the 3 recombinations 0.28 eV (22%) too high. In rev-vdW-DF2, 29 differences between them of over 0.2 eV (0.87 on average) were 58% off, and 86% had the right sign. So rev-vdW-DF2 missed our pass mark (0.2 eV and 25%, with differences under 50% off and 85% right in sign). RPBE met it. Trends between faces are barely tested. No measured case had a halogen, a precursor or a large ligand, or was on Mo or a silicide.", "A random 162 steps were searched again on PET-MAD alone, about three times as hard and from another seed. In rev-vdW-DF2 its top was over 0.1 eV lower (about 14% of a typical barrier) in 24, and that much higher in 11. Only 10 of the lower ones were converged saddles that lead to the products, and those were at most 0.5 eV lower.", "As a test of the program alone, VASP made r²SCAN+rVV10 single points on the same structures for 1099 steps of smaller fragments without spin. Its barriers differed from our DFT code's by a mean 0.004 eV (0.6% of their mean size), and by at most 0.03."], "outcome": "The top is a saddle that was converged on DFT's forces, with a negative curvature along its mode. DFT relaxations from its two sides gave the structures before and after it. Those could stop at 0.05 eV/Å, so either may be a shelf and no true minimum.", "top_above_the_reactants_eV": {"rev-vdW-DF2": 2.14, "r²SCAN+rVV10": 2.36, "optB88-vdW": 2.19, "RPBE": 2.15, "range": "0.22 eV, 10% of their mean size (0.22 eV without RPBE)"}, "reaction_energy_eV": {"rev-vdW-DF2": 1.88, "r²SCAN+rVV10": 2.06, "optB88-vdW": 1.89, "RPBE": 1.78, "range": "0.28 eV, 15% of their mean size (0.18 eV without RPBE)", "signs": "agree"}, "rates": {"about": "By transition-state theory, at kT/h over the highest in free energy of the top and the two sides, with no tunnelling, diffusion or count of equivalent paths. Where two fragments meet, a constant is per site, and is to be multiplied by both coverages. The adsorbate's atoms vibrate harmonically on a rigid slab, with imaginary modes and those under 50 cm⁻¹ raised to that, which understates the entropy of what is loosely bound.", "°C": [200, 300, 400], "forward": {"rev-vdW-DF2_zero_point_change_to_the_top_eV": -0.04, "rev-vdW-DF2_prefactor_over_the_top_at_300_°C_per_s": "7.9e+12", "log10_rate_constant_per_s": {"rev-vdW-DF2": [-9.4, -5.5, -2.7], "r²SCAN+rVV10": [-11.8, -7.4, -4.4], "optB88-vdW": [-10.0, -6.0, -3.2], "RPBE": [-9.6, -5.6, -2.8], "range": [2.4, 1.9, 1.7], "range_without_RPBE": [2.4, 1.9, 1.7]}}, "backward": {"rev-vdW-DF2_zero_point_change_to_the_top_eV": -0.08, "rev-vdW-DF2_prefactor_over_the_top_at_300_°C_per_s": "1.8e+11", "log10_rate_constant_per_s": {"rev-vdW-DF2": [9.5, 9.7, 9.9], "r²SCAN+rVV10": [9.0, 9.4, 9.6], "optB88-vdW": [8.9, 9.3, 9.5], "RPBE": [8.2, 8.7, 9.0], "range": [1.3, 1.0, 0.9], "range_without_RPBE": [0.6, 0.4, 0.4]}}}, "in_rev-vdW-DF2": {"apart": {"SiF*": "Si to 4 Rh", "H*": "H to 2 Rh", "HF*": "no bond to the slab", "Si*": "Si to 4 Rh"}, "along_the_path": {"before": {"eV_against_the_top_on_the_structures_mesh": -2.09, "parting_F1–Si2_Å": 1.61, "forming_F1–H3_Å": 4.46, "bonded": "Si to 4 Rh; H to 2 Rh"}, "top": {"eV_against_the_top_on_the_structures_mesh": 0.0, "parting_F1–Si2_Å": 1.99, "forming_F1–H3_Å": 1.11, "bonded": "Si to 4 Rh"}, "after": {"eV_against_the_top_on_the_structures_mesh": -0.29, "parting_F1–Si2_Å": 4.07, "forming_F1–H3_Å": 0.95, "bonded": "Si to 4 Rh"}}, "at_the_top": {"bonds_to_the_slab_Å": {"Si2–Rh(s)": [2.33, 2.33, 2.33, 2.35]}, "own_bonds_Å": {"F1–Si2": 1.99, "F1–H3": 1.11}, "bader_charge_e": 0.86, "bader_charges_e": {"F1": -0.74, "Si2": 1.12, "H3": 0.48}, "work_function_eV": {"clean": 5.37, "with_it": 5.38}, "d_band_centre_of_the_bonded_atoms_when_clean_eV": -1.69, "largest_move_of_a_slab_atom_Å": 0.12, "wavenumbers_cm-1": "658i 71 136 268 284 292 588 595 1428", "structure_Å": "F1 0.00 0.00 2.90; Si2 -0.84 0.84 1.31; H3 0.52 -0.52 2.08; Rh(s) -2.24 2.24 0.09; Rh(s) -2.22 -0.56 0.06; Rh(s) 0.56 2.22 0.06; Rh(s) 0.57 -0.56 0.06"}}, "run_times": ["a search for a fragment's poses with the learned potential PET-MAD (82 atoms): 196 s on 16 vCPUs (Intel Xeon).", "a search for a step's saddles with the learned potential PET-MAD (83 atoms): 2,335 s on 16 vCPUs (AMD EPYC).", "rev-vdW-DF2 search for a saddle and its ends in our DFT code, with the learned potential PET-MAD choosing the steps (83 atoms): 1,347 s on 16 vCPUs (Intel Xeon).", "rev-vdW-DF2 relaxation of a slab in our DFT code (80 atoms): 67 s on 16 vCPUs (Intel Xeon).", "rev-vdW-DF2 single point on a slab in our DFT code, with a search for lower electronic states, 3 runs (80 to 83 atoms): 36 to 1,268 s each on 16 vCPUs (AMD EPYC, Intel Xeon).", "r²SCAN+rVV10 single point on a slab in our DFT code, with a search for lower electronic states, 2 runs (80 to 83 atoms): 157 to 464 s each on 16 vCPUs (AMD EPYC, Intel Xeon).", "optB88-vdW single point on a slab in our DFT code, with a search for lower electronic states, 2 runs (80 to 83 atoms): 114 to 129 s each on 16 vCPUs (Intel Xeon).", "RPBE single point on a slab in our DFT code, with a search for lower electronic states, 2 runs (80 to 83 atoms): 52 to 153 s each on 16 vCPUs (AMD EPYC, Intel Xeon).", "searches for saddles and their ends with a learned potential, and not DFT (83 atoms): 36 s on one shared H100.", "rev-vdW-DF2 force constants of an adsorbate by finite differences in our DFT code (83 atoms): 321 s on 16 vCPUs (AMD EPYC)."]}